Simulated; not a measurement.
{"formula": "La4N2Se3", "space_group": "C2/c", "property": "point defect", "of": {"defect": "Mg on La's site", "site": ["La", "8f", 0.1647, 0.422, 0.5741]}, "method": {"name": "r²SCAN+rVV10 supercell at one k-point, searched from several starting structures in PBEsol, corrected for its size, and set against HSE06's band edges", "program": "VASP 6.6.1, with our DFT code for the band edges and the permittivity, and pydefect 0.10.1 for the correction", "known_error": "Twenty-four acceptors' levels were 0.26 eV from measured ones on average, and mostly too deep; formation energies were 0.5 eV off for Schottky and Frenkel pairs, nearly all in halides, and a like calculation of neutral oxygen vacancies was 0.8 eV off."}, "notes": ["Charges from +3 to −1 were calculated, in a supercell of 54 atoms whose images lie 10.3 Å apart. There, at one mean-value k-point, away from Γ, VASP relaxed 17 defect structures with PBEsol, and then, with r²SCAN+rVV10, the best at each charge that the defect held. A relaxation stops, often at its first step in the second functional, once it is predicted to gain under 4 meV more in the first or 8 meV in the second, and that gain is counted. One that runs out of steps may have up to 50 meV left. The size correction (after Kumagai and Oba) uses a static permittivity of 15 to 23 by axis. Of two sites it is on the one that is lowest at a charge of −1, by 0.66 eV in PBEsol. Its other charges were started only there, and on another site its levels may differ.", "The remaining notes are on the crystal's structure and ground state.", "The gap in r²SCAN+rVV10 is typically 20 to 30% too narrow, by our tests."], "caution": "Some of these results are doubtful; see the notes after them.", "values": {"host_band_gap_eV": 2.39, "stable_charges": null, "transition_levels": [{"charges": "+3/+2", "above_valence_band_eV": 0.61, "below_conduction_band_eV": 1.78}, {"charges": "+2/+1", "above_valence_band_eV": null, "below_conduction_band_eV": null}, {"charges": "+1/-1", "above_valence_band_eV": null, "below_conduction_band_eV": null}], "formation_energy_with_fermi_level_at_valence_band_top_eV": {"+3": -0.44, "+2": 0.17, "+1": null, "-1": 2.7}, "formation_energy_with_fermi_level_in_mid_gap_eV": 1.5, "growth_for_these_energies": {"favours_the_defect": "most", "chemical_potentials_from_elements_at_0_K_eV": {"Mg": -0.91, "La": -2.71}, "in_equilibrium_with": ["N₂ gas at 1000 K and 1 bar", "solid La₃NSe₃ (structure by analogy)", "solid Mg₃N₂ from the Materials Project"]}, "unpaired_electrons": {"+3": 0, "+2": 1, "+1": 0, "-1": 0}}, "structure": {"cell": {"a": 13.347, "b": 10.342, "c": 6.57, "beta": 89.96}, "sites": [["La", "8f", 0.1255, 0.1816, 0.0295], ["La", "8f", 0.1647, 0.422, 0.5741], ["N", "8f", 0.2058, 0.3745, 0.9164], ["Se", "4e", 0, 0.4031, 0.25], ["Se", "8f", 0.1162, 0.1308, 0.5356]], "relaxed_in": "r²SCAN+rVV10", "starting_structure": "a calculated one from the Materials Project"}, "ground_state": {"method": "r²SCAN+rVV10", "program": "our DFT code", "energy_above_hull_meV_per_atom": 0, "magnetic_order": "none"}, "notes_on_the_results": {"notes": ["Aligned by the mean electrostatic potential, HSE06's valence-band top lies 0.33 eV below r²SCAN+rVV10's, and its conduction-band bottom 0.18 eV above r²SCAN+rVV10's, whose gap is 1.88 eV with the supercell's settings. Unless it is said below, a deep level stays put while those edges move, so its depth changes by that edge's shift.", "At a charge of −1, it has 2 N at 2.12 Å and 3 Se at 2.85 to 3.21 Å, where La had 2 N at 2.37 to 2.41 Å and 4 Se at 3.06 to 3.09 Å (of which 1 Se is now 3.30 Å away), and lies 0.3 Å off the site. At a charge of +2, with one unpaired electron and 83% of the atoms' spin on two N, it has 1 N at 2.09 Å and 4 Se at 2.74 to 3.06 Å, where La had 2 N at 2.37 to 2.41 Å and 4 Se at 3.06 to 3.09 Å (of which 1 N is now 4.08 Å away), and lies 0.5 Å off the site, and one N atom has moved 1.3 Å away from the defect's site, and two N have formed a bond of 1.37 Å. At a charge of +3, it has 1 N at 2.08 Å and 4 Se at 2.74 to 3.01 Å, where La had 2 N at 2.37 to 2.41 Å and 4 Se at 3.06 to 3.09 Å (of which 1 N is now 3.86 Å away), and lies 0.5 Å off the site, and one N atom has moved 1.1 Å away from the defect's site, and two N have formed a bond of 1.27 Å.", "Much of the conduction-band bottom lies on La, whose 4f levels r²SCAN+rVV10 misplaces, so the defect's levels are less sure than usual. Not every starting structure settled in the search for a distortion that traps a hole at a charge of −1, so a lower state at a charge of 0 may have been missed.", "The closed shell at a charge of +1 came out unstable beside a stable open one, from whose structure it wasn't started. So a lower form or spin of it may have been missed, and its energy and levels aren't settled.", "These numbers aren't settled, and are only for information. The charges that came out stable are +3, +2 and −1. With the Fermi level at the valence-band top, the formation energy came out at 1.37 eV at a charge of +1 and 2.56 eV at 0. Counted from the valence-band top, the runs put the level (+2/−1) at 0.84 eV.", "N₂ is taken as no richer than at 1000 K and 1 bar, and all else is at 0 K. With the Fermi level less than 0.15 eV above the valence-band top its energy is below zero, so it would form until it had pushed the Fermi level back.", "Its structure at a charge of +1 isn't described here, and may differ by bonds that are broken or made. This Mg has no valence electron left to give once the defect's charge is −1, so at +3 the further holes are on the host's atoms. Only the nearest neighbours are listed, so longer bonds may be left out.", "Another form of this crystal is 2 meV per atom lower, so this one may be unstable to a distortion that this supercell can't hold."]}, "run_times": {"this_property": ["Our DFT code, r²SCAN single point (18 atoms, 24 k-points): 17 s on 4 vCPUs (AMD EPYC).", "Our DFT code, r²SCAN single point (18 atoms, 90 k-points): 15 s on 16 vCPUs (AMD EPYC).", "Our DFT code, r²SCAN single point with band energies, 3 runs (18 atoms, 24 k-points): from 12 s (bands at 63 k-points) to 19 s (bands at 66 k-points) on 16 vCPUs, summing to 46 s.", "Our DFT code, r²SCAN single point with band energies (18 atoms, 24 k-points, bands at 15 k-points): 21 s on 4 vCPUs (AMD EPYC).", "Our DFT code, HSE06 single point with band energies (18 atoms, 36 k-points, bands at 5 k-points): 4.5 min on 32 vCPUs (AMD EPYC).", "Our DFT code, r²SCAN single point with band energies (18 atoms, 50 k-points, bands at 4 k-points): 31 s on 4 vCPUs (AMD EPYC).", "Our DFT code, r²SCAN DFPT Γ-point phonons, permittivity and Born charges with their ground state (18 atoms, 32 k-points, further k-points of its own for the field's response): 83 s on 16 vCPUs (AMD EPYC).", "pydefect, finite-size charge corrections, 24 runs: 2 to 5 s each on 4 vCPUs (AMD EPYC), summing to 65 s.", "Its runs, timed or not, include those on the perfect crystal, and any on an element, but not those behind its hull of competing phases."]}}